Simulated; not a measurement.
{"formula": "MgFeRh4Zn2", "space_group": "P4/mmm", "property": "a calculation that gave no result", "of": {"calculation": "the Boltzmann equation for a magnet"}, "method": {"name": "An attempt at harmonic phonons and their coupling to each spin's electrons by linear response in PBEsol, without spin–orbit coupling, and then at the Boltzmann equation", "program": "dft"}, "notes": ["The remaining notes are on the crystal's structure and ground state.", "r²SCAN puts the magnetic metals Cr, Fe and Co too low in energy beside many of their compounds, so one that has been made can seem unstable, most of all where that element is among its competing phases.", "r²SCAN can give a metal moments that are too large, or that the real one lacks, and can choose the wrong order."], "caution": "The crystal's structure or ground state is in some doubt; see the notes after the results.", "structure": {"cell": {"a": 4.252, "c": 6.005}, "sites": [["Mg", "1a", 0, 0, 0], ["Fe", "1d", 0.5, 0.5, 0.5], ["Rh", "4i", 0, 0.5, 0.2581], ["Zn", "1b", 0, 0, 0.5], ["Zn", "1c", 0.5, 0.5, 0]], "relaxed_in": "r²SCAN", "starting_structure": "a calculated one from the Open Quantum Materials Database"}, "ground_state": {"method": "r²SCAN", "program": "dft", "energy_above_hull_meV_per_atom": 6, "magnetic_order": "antiferromagnetic"}, "notes_on_the_results": {"notes": ["It was stopped before it finished.", "The remaining notes are on the crystal's structure and ground state.", "In its magnetic order, a distortion shifts atoms by up to 0.02 Å, which is averaged out in the structure that is given."]}, "run_times": {"this_calculation": ["PBEsol single point (32 atoms, 24 k-points, spin-polarised): 49 s on 4 vCPUs (Intel Xeon).", "PBEsol single point (32 atoms, 216 k-points, spin-polarised): 69 s on 16 vCPUs (Intel Xeon).", "PBEsol relaxation (32 atoms, 90 k-points, spin-polarised, 6 steps): 24 s on 16 vCPUs (AMD EPYC).", "PBEsol DFPT electron–phonon coupling with its ground state and Boltzmann resistivity, unfinished (32 atoms, 108 k-points, 4-point q-mesh, spin-polarised): 20 h on 60 vCPUs (Intel Xeon).", "Together these used 1201 vCPU-hours."]}}